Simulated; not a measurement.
{"formula": "Lu2MnSe4", "space_group": "Fd-3m", "property": "infrared spectrum", "method": {"name": "r²SCAN+rVV10, from the harmonic vibrations at Γ and the Born charges, with those charges from Berry phases, and with the electronic permittivity in PBEsol+U (U = 3.9 eV on Mn)", "program": "dft", "known_error": "In our tests of r²SCAN on 200 measured infrared and Raman lines of 41 crystals, half of the frequencies were within 1.6% and nine in ten within 7%, soft ones worst, but no intensity was compared with a measurement; none of those tests was on a magnet."}, "notes": ["By symmetry, the optical modes are A1g + Eg + 3T2g, seen in Raman spectra alone; 4T1u, seen in infrared spectra alone; and 2A2u + 2Eu + T1g + 2T2u, seen in neither.", "Only a few kinds of bond are examined in naming a mode's motion, so it may also stretch others.", "The magnetic order has less symmetry than the atoms, and the modes are averaged over its domains, so any splitting that it causes is left out.", "The lines are at their harmonic, transverse frequencies. Stability away from Γ wasn't calculated. Intensities are areas, averaged over directions and for a mole of the formula as it's written. A relative one has the largest as 100, and is null where symmetry forbids the line. Only the main shares of the kinetic energy are given.", "The remaining notes are on the crystal's structure and ground state.", "Without a U, the gap in r²SCAN+rVV10 of a compound with moments on an open d shell can be several times too narrow.", "r²SCAN+rVV10 can choose the wrong magnetic order, or give one to a crystal that really has none."], "caution": "Some of these results are doubtful; see the notes after them.", "values": {"infrared_active_lines": 4, "strongest_line_cm-1": 135, "its_intensity_km_per_mol": 915, "total_intensity_km_per_mol": 1654, "highest_polar_longitudinal_frequency_cm-1": 237, "lines": [{"frequency_cm-1": 44, "symmetry": "T2u", "relative_intensity": null, "raman_active": false, "kinetic_energy": "Lu 69%, Se 31%"}, {"frequency_cm-1": 70, "symmetry": "T1u", "relative_intensity": 0, "raman_active": false, "kinetic_energy": "Lu 46%, Se 34%, Mn 19%"}, {"frequency_cm-1": 70, "symmetry": "Eu", "relative_intensity": null, "raman_active": false, "kinetic_energy": "Lu 80%, Se 20%"}, {"frequency_cm-1": 114, "symmetry": "T2g", "relative_intensity": null, "raman_active": true, "kinetic_energy": "Mn 51%, Se 49%"}, {"frequency_cm-1": 127, "symmetry": "T1g", "relative_intensity": null, "raman_active": false, "kinetic_energy": "Se 100%"}, {"frequency_cm-1": 129, "symmetry": "Eg", "relative_intensity": null, "raman_active": true, "kinetic_energy": "Se 100%"}, {"frequency_cm-1": 135, "symmetry": "T1u", "relative_intensity": 100, "raman_active": false, "kinetic_energy": "Se 56%, Lu 44%"}, {"frequency_cm-1": 141, "symmetry": "A2u", "relative_intensity": null, "raman_active": false, "kinetic_energy": "Lu 81%, Se 19%"}, {"frequency_cm-1": 143, "symmetry": "T2u", "relative_intensity": null, "raman_active": false, "kinetic_energy": "Se 69%, Lu 31%"}, {"frequency_cm-1": 160, "symmetry": "T2g", "relative_intensity": null, "raman_active": true, "kinetic_energy": "Se 95%"}, {"frequency_cm-1": 161, "symmetry": "Eu", "relative_intensity": null, "raman_active": false, "kinetic_energy": "Se 80%, Lu 20%"}, {"frequency_cm-1": 168, "symmetry": "T1u", "relative_intensity": 0, "raman_active": false, "kinetic_energy": "Lu 58%, Mn 34%"}, {"frequency_cm-1": 206, "symmetry": "T1u", "relative_intensity": 80, "raman_active": false, "kinetic_energy": "Se 57%, Mn 39%", "motion": "stretches Mn–Se"}, {"frequency_cm-1": 209, "symmetry": "A2u", "relative_intensity": null, "raman_active": false, "kinetic_energy": "Se 81%, Lu 19%"}, {"frequency_cm-1": 211, "symmetry": "A1g", "relative_intensity": null, "raman_active": true, "kinetic_energy": "Se 100%"}, {"frequency_cm-1": 214, "symmetry": "T2g", "relative_intensity": null, "raman_active": true, "kinetic_energy": "Se 56%, Mn 44%", "motion": "stretches Mn–Se"}]}, "structure": {"origin_choice": 2, "cell": {"a": 11.35}, "sites": [["Lu", "16c", 0, 0, 0], ["Mn", "8b", 0.375, 0.375, 0.375], ["Se", "32e", 0.2457, 0.2457, 0.2457]], "relaxed_in": "r²SCAN+rVV10", "starting_structure": "a calculated one from the Materials Project"}, "ground_state": {"method": "r²SCAN+rVV10", "program": "dft", "energy_above_hull_meV_per_atom": 9, "magnetic_order": "antiferromagnetic"}, "notes_on_the_results": {"notes": ["HSE06 gave no electronic permittivity. The response to a field didn't converge with the k-points of our usual mesh, and no finer one was run. So PBEsol stood in for HSE06, with a U of 3.9 eV on Mn. In our tests PBEsol+U's value was 8 to 34% above HSE06's in seven magnets, and 81% in one with a narrow gap, so it doesn't compare well with another crystal's in HSE06.", "The Born charges, as means over directions and each element's atoms, are 3.62 for Lu, 2.44 for Mn and −2.42 for Se. A flat surface's strongest phonon polariton, at which the permittivity is −1, lies at 232 cm⁻¹, and most of its motion is that of lines of higher frequency than the one at 135 cm⁻¹."]}, "run_times": {"this_property": ["r²SCAN+rVV10 finite-difference Γ-point phonons with their ground state (28 atoms, 36 k-points, spin-polarised): 13 min on 16 vCPUs (AMD EPYC).", "r²SCAN+rVV10 single point with Berry-phase polarisation, 16 runs (28 atoms, 48 k-points, spin-polarised): 33 s to 2.6 min each on 16 vCPUs, summing to 26 min.", "HSE06 single point (28 atoms, 8 k-points, spin-polarised): 56 s on 16 vCPUs (AMD EPYC).", "HSE06 DFPT permittivity and Born charges with their ground state (28 atoms, 8 k-points, spin-polarised): 74 min on 32 vCPUs (AMD EPYC).", "PBEsol+U single point (28 atoms, 18 k-points, spin-polarised): 30 s on 4 vCPUs (AMD EPYC).", "PBEsol+U single point (28 atoms, 64 k-points, spin-polarised): 22 s on 16 vCPUs (AMD EPYC).", "PBEsol+U single point with band energies, 2 runs (28 atoms, 64 k-points, spin-polarised): 27 s (bands at 5 k-points) and 65 s (bands at 44 k-points) on 16 vCPUs (AMD EPYC).", "PBEsol+U DFPT permittivity and Born charges with their ground state (28 atoms, 36 k-points, further k-points of its own for the field's response, spin-polarised): 2.8 min on 16 vCPUs (AMD EPYC).", "Together these used 52 vCPU-hours."]}}